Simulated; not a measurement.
{"title": "A matched pair for the selective deposition of Ru: Ru(chd)(CO)₃, with no inhibitor, on Ru(0001) and on hydroxylated Si₃N₄", "precursor": "Ru(chd)(CO)₃ [tricarbonyl(1,3-cyclohexadiene)ruthenium]", "co-reactant": "H₂ [hydrogen]", "series": ["Selective deposition: each precursor, with no inhibitor, on two surfaces. The first is bare Ru(0001), and the second is β-Si₃N₄(0001) with 6.0 OH and 6.0 NH per nm²", "Selective deposition: Ru(chd)(CO)₃ [tricarbonyl(1,3-cyclohexadiene)ruthenium], with no inhibitor, on two surfaces. The first is bare Ru(0001), and the second is each member in turn"], "method": "Plane-wave PAW DFT, on periodic slabs. Learned potentials quenched any glass and proposed the poses and paths, and r²SCAN+rVV10 refined the lowest, so it gives the structures, bond lengths and charges. The other functionals' energies are single points on those structures, with hybrids only where the slab has a gap. A lower pose or path may exist, and only a few sorts of first reaction were searched.", "known_errors": "Such calculations failed our test of whether they predict a measured selectivity. A kinetic rule, which we fixed beforehand, turned their energies into a call of growth on one surface, on the other, or with no selectivity. It was right for 22 of 50 published cases (44%), where always saying “no selectivity” is right for 25. Of the 25 selective cases it got 6 and had 3 backwards, and it called 9 of the other 25 selective. Where all the functionals agreed it was right for 19 of 38. On 24 further cases it got 11, as does that same guess. This tests the slabs, the energies and that rule together, and says nothing of any one energy's accuracy. The simpler comparisons of rates that are given here weren't tested themselves, and neither they nor the methods' agreement should be read as a forecast of whether or where a film grows. Each surface is one small, ideal patch, which is taken to stay as it is. A rate is that of the most reactive site that was found, however scarce, so a face with few such sites can seem as reactive as one with many. Steps, grain boundaries, dirt, later reactions, the precursor's decomposition in the gas and the growth of nuclei are left out, so a ratio of first steps' rates isn't a film's selectivity. This method's transition states missed our check against measurements: r²SCAN+rVV10 put 18 of 19, mostly of small molecules on silicon and metals, lower against the gas than experiments do, and was off by 0.38 eV on average (76% of their mean size, or 3.7 decades in a rate at 250 °C), and rev-vdW-DF2 by 0.30 eV (59%). A second check judged r²SCAN+rVV10's mean errors by pass marks that we fixed beforehand. Its measurements are mostly of small molecules, and its desorptions mostly of weakly bound ones, near 200 K. The 55 free-energy barriers to desorption from metals were 22% off, mostly too high, which passes, but is no better than guessing one value for all (rev-vdW-DF2 was 30% off, mostly too low, and misses). Without Au and Ag r²SCAN+rVV10's error is 32%, which would miss. The 31 on bare oxides and graphite were 18% off, which passes (rev-vdW-DF2 was 29% off, and misses). The 20 prefactors of desorption were 1.5 decades off, mostly too high, which only just passes, but is no better than guessing one value for all. The 16 free-energy barriers to a first reaction on metals were 26% off, mostly too low, which misses (rev-vdW-DF2 was 26% off, mostly too low, and misses). The 14 free-energy barriers to a layer's decomposition on metals were 51% off, mostly too high, which misses, and is no better than guessing one value for all (rev-vdW-DF2 was 50% off, and misses). The worst was four times too high, in a perfect layer that left its fragments no free site, and 3 more layers gave no value. The 10 chances that a precursor reacts at a collision were 4.2 decades off, too high in 8, which misses, and is no better than guessing one value for all (rev-vdW-DF2 was 4.0 decades off, too high in 8, and misses). About half of those references are our estimates from the dose that saturates a face, whereas the calculation is for its best site. The 12 chances that H₂ or CH₄ reacts at a collision with a metal were 1.6 decades off, too high in 12, which passes (rev-vdW-DF2 was 1.0 decades off, too high in 10, and passes). The 43 full layers' densities were 27% off, which misses. On metals the outcome was right for 42 of 43 molecules that react on heating, and 18 of 27 that leave whole, which misses. Another 5 of its slowest cases hadn't ended. No rate was checked for a precursor of Mo, Ru or Hf, on a native oxide, or for any precursor on a layer. The hydroxylated Si₃N₄ slab isn't in its lowest form. The values here count from the slab as it was prepared, unless they say otherwise.", "definitions": "Energies are electronic ones, in eV, with no zero-point term. A binding energy, a top and a reaction energy count from the surface and the molecule apart, and are negative where they lie lower. A reaction's top is its highest saddle, or what stands in for one, and its products may lie higher still. Its barrier is that top above the whole molecule's bound state, as it's given. No barrier was searched between that state and the gas or a path's start, so the desorption barrier is taken as the binding's size. A reaction's values are those of the site where its path was followed, and its product may lie lower at another. A table of the fastest reaction's rates takes each method's own fastest at each temperature. A star marks what is bound to the surface, and ·H a molecule or ligand that has taken up a hydrogen.", "rates": {"about": "Rates are by transition-state theory, from each named method's energies on r²SCAN+rVV10's structures, with a value for each temperature. The spread is the range of the methods' logarithms. rev-vdW-DF2 and optB88-vdW are close kin, so their agreement shows little. Gases are ideal, with their translation, rigid rotation, symmetry number and spin. Calculated vibrations are r²SCAN+rVV10's harmonic ones, of the whole molecule and of the surface's light atoms that it engages. A small imaginary one counts as real, and any under 50 cm⁻¹ is raised to that. Estimated vibrations come from a rule of ours, which turns a gas's rigid motions into soft vibrations and is fitted to calculated ones, so their prefactors are only typical ones. On 919 calculated states, most of them outside that fit, it misses the free energy's thermal part by 12% on average (about 13-fold in a rate at 280 °C), and by far more with bulky ligands, so it's shifted to match a like calculated state where there is one. Where H₂ meets a precursor's fragment, the estimate for a top or an added product is instead the median of the like calculated ones, which misses those by 7% on average. Every site is taken to cover 0.2 nm², to match the calculated one, to ignore its neighbours and to trap each molecule that strikes it while it's empty. Desorption follows from that by detailed balance. “At once” marks a constant over kT/h, about 10¹³ s⁻¹, where this theory fails and no spread is given. A reaction's rate is how fast an unreacted site is converted for good, if that were its only reaction. A product can fall back until its by-product leaves, or until a further step uses it up, which is assumed to take a second. Only the time that a site spends unreacted is counted, so a rate can exceed that step's. An H atom that splits off an arriving molecule on a metal is assumed not to return. The rate includes the wait for a molecule, so it can't exceed the collisions, and methods that all reach that limit may still differ on the barrier. Tunnelling, other conformers and a weakly bound molecule's free gliding are left out, so the spread isn't the whole error. These are single steps on an ideal face, and not rates of growth.", "celsius": [150, 250, 350], "pressures_Pa": {"precursor": 10, "co-reactant": 100}}, "surfaces": {"Ru(0001)": {"is": "bare Ru(0001)", "work_function_eV": {"r²SCAN+rVV10": 5.15}}, "hydroxylated Si₃N₄": {"is": "β-Si₃N₄(0001) with 6.0 OH and 6.0 NH per nm²", "note": "The crystal's own narrow channels run straight through the slab, to its held back. Its lowest empty level lies at its back.", "slab's_band_edges_from_the_vacuum_eV": {"r²SCAN+rVV10": {"highest_filled": -6.61, "lowest_empty": -1.92}, "HSE06-D3(BJ)": {"highest_filled": -7.25, "lowest_empty": -2.17}}}}, "precursor_on_the_clean_surfaces": {"Ru(0001)": {"cell": "1.01 nm², 64 atoms before the gas, 3×3 k-points and 540 eV", "whole_molecule": {"held_by": "9 bonds between its C and the face's Ru, 3 bonds between its O and the face's Ru and 3 bonds between its Ru and the face's Ru", "shortest_distances_Å": {"its C to the face's Ru": 2.13, "its O to the face's Ru": 2.13, "its Ru to the face's Ru": 2.76}, "its_most_stretched_bond": "C–O, by 9%", "bader_charge_of_the_bound_molecule_e": -1.49, "binding_energy_eV": {"r²SCAN+rVV10": -4.23, "rev-vdW-DF2": -3.58, "optB88-vdW": -3.28, "spread": "0.95 eV (22%)"}, "vibrations": "calculated", "desorption": {"log10_prefactor_per_second_at_250_C": 20.9, "log10_rate_constant_per_second": {"r²SCAN+rVV10": [-29.4, -19.8, -13.3], "rev-vdW-DF2": [-21.7, -13.5, -8.0], "optB88-vdW": [-18.2, -10.7, -5.6], "spread": [11.2, 9.1, 7.7]}}}, "fastest_reaction_by_r²SCAN+rVV10_at_250_C": {"equation": "Ru(chd)(CO)₃ → Ru(chd)(CO)₂* + CO*", "doubts": ["Some of these results are doubtful; see the notes after them."], "sort": "scission of its Ru–CO bond", "lengths_at_its_top_Å": {"Ru–C, parting": 2.95}, "bader_charge_of_the_gas's_atoms_at_its_end_e": -1.12, "barrier_eV": {"r²SCAN+rVV10": 0.16, "rev-vdW-DF2": 0.14, "optB88-vdW": 0.06, "spread": "0.10 eV (62%)"}, "reaction_energy_eV": {"r²SCAN+rVV10": -4.79, "rev-vdW-DF2": -4.15, "optB88-vdW": -3.99, "spread": "0.80 eV (17%)"}, "vibrations": "calculated", "log10_prefactor_per_second_at_250_C": 13.0, "notes_on_the_results": {"doubts": ["Its reaction energy is that of a lower form of the product, to which no way was calculated."]}}, "log10_rate_of_the_fastest_reaction_per_site_per_second": {"r²SCAN+rVV10": [4.2, 4.1, 4.1], "rev-vdW-DF2": [4.2, 4.1, 4.1], "optB88-vdW": [4.2, 4.2, 4.1], "spread": [0.0, 0.1, 0.0]}, "other_reactions": [{"equation": "Ru(chd)(CO)₃ → C₉H₇O₃Ru* + H*, by C–H scission", "doubts": ["Some of these results are doubtful; see the notes after them."], "r²SCAN+rVV10": {"reaction_energy_eV": -3.67}, "notes_on_the_results": {"doubts": ["Another proposed path, which might be lower, came to nothing in DFT."]}}]}, "hydroxylated Si₃N₄": {"cell": "1.50 nm², 150 atoms before the gas, 1×1 k-points and 540 eV", "whole_molecule": {"held_by": "no bond or hydrogen bond, going by distances", "shortest_distances_Å": {"its H to the face's O": 2.5}, "bader_charge_of_the_bound_molecule_e": 0.0, "binding_energy_eV": {"r²SCAN+rVV10": -0.69, "rev-vdW-DF2": -0.53, "optB88-vdW": -0.77, "HSE06-D3(BJ)": -0.68, "ωB97M-V": -0.71, "spread": "0.24 eV (35%)"}, "vibrations": "calculated", "desorption": {"log10_prefactor_per_second_at_250_C": 18.0, "log10_rate_constant_per_second": {"r²SCAN+rVV10": [11.1, 12.4, "at once"], "rev-vdW-DF2": [12.9, "at once", "at once"], "optB88-vdW": [10.1, 11.6, 12.6], "HSE06-D3(BJ)": [11.2, 12.5, "at once"], "ωB97M-V": [10.8, 12.2, 13.1], "spread": [2.8, null, null]}}}, "fastest_reaction_by_r²SCAN+rVV10_at_250_C": {"equation": "Ru(chd)(CO)₃ → Ru(chd)(CO)₂* + CO", "sort": "loss of its CO to the gas", "lengths_at_its_top_Å": {"Ru–C, parting": 2.65, "Ru–O, forming": 2.67}, "barrier_eV": {"r²SCAN+rVV10": 1.54, "rev-vdW-DF2": 1.53, "optB88-vdW": 1.46, "HSE06-D3(BJ)": 1.56, "ωB97M-V": 1.45, "spread": "0.11 eV (7%)"}, "reaction_energy_with_the_by_product_in_the_gas_eV": {"r²SCAN+rVV10": 0.88, "rev-vdW-DF2": 1.01, "optB88-vdW": 0.76, "HSE06-D3(BJ)": 0.83, "ωB97M-V": 0.59, "spread": "0.42 eV (48%)"}, "desorption_barrier_of_the_by_product_eV": {"r²SCAN+rVV10": 0.16, "rev-vdW-DF2": 0.12, "optB88-vdW": 0.19, "HSE06-D3(BJ)": 0.15, "ωB97M-V": 0.16, "spread": "0.07 eV (44%)"}, "vibrations": "calculated", "log10_prefactor_per_second_at_250_C": 13.2}, "log10_rate_of_the_fastest_reaction_per_site_per_second": {"r²SCAN+rVV10": [-11.8, -9.7, -8.3], "rev-vdW-DF2": [-13.6, -11.2, -9.5], "optB88-vdW": [-9.8, -8.1, -6.9], "HSE06-D3(BJ)": [-12.2, -10.1, -8.6], "ωB97M-V": [-10.4, -8.6, -7.3], "spread": [3.8, 3.1, 2.6]}, "other_reactions": [{"equation": "O–H* + Ru(chd)(CO)₃ → O–Ru(CO)₃(chd·H)*", "doubts": ["Some of these results are doubtful; see the notes after them."], "r²SCAN+rVV10": {"reaction_energy_eV": -0.11}, "notes_on_the_results": {"doubts": ["At 250 °C its product mostly falls back.", "Another proposed path, which might be lower, came to nothing in DFT."]}}]}}, "co_reactant_on_the_clean_surface": {"Ru(0001)": {"cell": "1.01 nm², 64 atoms before the gas, 3×3 k-points and 510 eV", "doubts": ["Some of these results are doubtful; see the notes after them."], "whole_molecule": {"held_by": "2 bonds between its H and the face's Ru", "shortest_distances_Å": {"its H to the face's Ru": 1.7}, "its_most_stretched_bond": "H–H, by 28%", "bader_charge_of_the_bound_molecule_e": -0.07, "binding_energy_eV": {"r²SCAN+rVV10": -0.68, "rev-vdW-DF2": -0.51, "optB88-vdW": -0.43, "spread": "0.25 eV (37%)"}, "vibrations": "calculated", "desorption": {"log10_prefactor_per_second_at_250_C": 14.7, "log10_rate_constant_per_second": {"r²SCAN+rVV10": [7.1, 8.5, 9.5], "rev-vdW-DF2": [9.1, 10.2, 10.9], "optB88-vdW": [10.1, 11.0, 11.6], "spread": [3.0, 2.5, 2.1]}}}, "fastest_reaction_by_r²SCAN+rVV10_at_250_C": {"equation": "H₂ → H* + H*", "doubts": ["Some of these results are doubtful; see the notes after them."], "sort": "scission of its H–H bond", "lengths_at_its_top_Å": {"H–H, parting": 1.17}, "bader_charge_of_the_gas's_atoms_at_its_end_e": -0.56, "barrier_eV": {"r²SCAN+rVV10": 0.02, "rev-vdW-DF2": 0.03, "optB88-vdW": 0.04, "spread": "0.02 eV"}, "top_eV": {"r²SCAN+rVV10": -0.66, "rev-vdW-DF2": -0.48, "optB88-vdW": -0.38, "spread": "0.28 eV (42%)"}, "reaction_energy_eV": {"r²SCAN+rVV10": -1.38, "rev-vdW-DF2": -1.17, "optB88-vdW": -1.04, "spread": "0.34 eV (25%)"}, "vibrations": "calculated", "notes_on_the_results": {"doubts": ["By r²SCAN+rVV10 at 250 °C its H could return within a second, so its rate holds only if that H is carried off."]}}, "log10_rate_of_the_fastest_reaction_per_site_per_second": {"r²SCAN+rVV10": [6.3, 6.2, 6.2], "rev-vdW-DF2": [6.3, 6.2, 6.2], "optB88-vdW": [6.3, 6.2, 6.2], "spread": [0.0, 0.0, 0.0]}, "notes_on_the_results": {"doubts": ["The bound molecule has a bond far longer than in the gas (H–H, by 28%), so it's only loosely called whole."]}}}, "co_reactant_on_what_the_precursor_leaves_at_250_C": {"hydroxylated Si₃N₄": {"the_fragment": "It's the product of Ru(chd)(CO)₃ → Ru(chd)(CO)₂* + CO. The fragment is taken as given. By r²SCAN+rVV10 at 250 °C and 10 Pa it forms at 10^-9.7 s⁻¹ for each site. An atom that is called the face's may be the fragment's.", "cell": "1.50 nm², 169 atoms before the gas, 1×1 k-points and 540 eV", "whole_molecule": {"held_by": "no bond or hydrogen bond, going by distances", "shortest_distances_Å": {"its H to the face's H": 2.35}, "bader_charge_of_the_bound_molecule_e": 0.01, "binding_energy_eV": {"r²SCAN+rVV10": -0.08, "rev-vdW-DF2": -0.07, "optB88-vdW": -0.1, "HSE06-D3(BJ)": -0.09, "ωB97M-V": -0.09, "spread": "0.03 eV"}, "vibrations": "calculated", "desorption": {"log10_rate_constant_per_second": {"r²SCAN+rVV10": ["at once", "at once", 13.0], "rev-vdW-DF2": ["at once", "at once", 13.1], "optB88-vdW": [12.8, 12.9, 12.9], "HSE06-D3(BJ)": [12.9, 13.0, 12.9], "ωB97M-V": [12.9, 12.9, 12.9], "spread": [null, null, 0.2]}}}, "fastest_reaction_by_r²SCAN+rVV10_at_250_C": {"equation": "Ru(chd)(CO)₂* + H₂ → Ru(chd)(CO)₂(H₂), which leaves the face", "sort": "displacement of the whole fragment from the face", "lengths_at_its_top_Å": {"Ru–O, parting": 3.07, "Ru–H, forming": 2.35}, "barrier_eV": {"r²SCAN+rVV10": 0.42, "rev-vdW-DF2": 0.42, "optB88-vdW": 0.43, "HSE06-D3(BJ)": 0.42, "ωB97M-V": 0.43, "spread": "0.01 eV (2%)"}, "top_eV": {"r²SCAN+rVV10": 0.34, "rev-vdW-DF2": 0.35, "optB88-vdW": 0.33, "HSE06-D3(BJ)": 0.33, "ωB97M-V": 0.33, "spread": "0.02 eV (6%)"}, "reaction_energy_with_the_by_product_in_the_gas_eV": {"r²SCAN+rVV10": 0.34, "rev-vdW-DF2": 0.25, "optB88-vdW": 0.51, "HSE06-D3(BJ)": 0.25, "ωB97M-V": 0.27, "spread": "0.26 eV (76%)"}, "desorption_barrier_of_the_by_product_eV": {"r²SCAN+rVV10": 0.61, "rev-vdW-DF2": 0.45, "optB88-vdW": 0.65, "HSE06-D3(BJ)": 0.59, "ωB97M-V": 0.62, "spread": "0.20 eV (33%)"}, "vibrations": "calculated", "log10_prefactor_per_second_at_250_C": 12.3}, "log10_rate_of_the_fastest_reaction_per_site_per_second": {"r²SCAN+rVV10": [0.5, 1.4, 2.1], "rev-vdW-DF2": [0.4, 1.3, 2.0], "optB88-vdW": [0.6, 1.5, 2.1], "HSE06-D3(BJ)": [0.6, 1.5, 2.2], "ωB97M-V": [0.6, 1.5, 2.1], "spread": [0.2, 0.2, 0.2]}, "other_reactions": [{"equation": "Ru(chd)(CO)₂* + H₂ → RuH(CO)₂(chd·H)*, and then RuC₈H₁₀O₂ leaves to the gas", "no_result": "DFT followed it, but its top, its product or its rate was unsound, so its values are left out. As calculated it wasn't clearly faster than those that are given, though it might be."}, {"equation": "Ru(chd)(CO)₂* + H₂ → Ru(chd)(CO)(H₂)* + CO", "r²SCAN+rVV10": {"top_eV": 1.45, "reaction_energy_with_the_by_product_in_the_gas_eV": 1.33}}]}}, "comparison": {"about": "These are calculated steps on ideal slabs, and no forecast of whether or where a film grows, even where the methods agree. A rule that we built on such steps called 22 of 50 published cases of selective deposition rightly (44%), where always saying “no selectivity” gets 25. What follows comes from the same states as the rates above. The precursor's uptake is how often an empty site gains it for at least a second. Where the bound molecule stays that long, every collision is assumed to count, less any that a calculated saddle before that state turns back. Otherwise it's the collisions times the chance of its likeliest reaction that leaves its central atom there. It has a range where a product can fall back or carry that atom off, or where the whole molecule, if it ignored its neighbours, would fill most sites but leaves within a second, as the further step that uses that state up takes a second or no time. Where r²SCAN+rVV10 has a by-product leave within that second, its calculated exit is the further step, and gives no range.", "log10_of_the_precursor's_uptake_on_Ru(0001)_over_that_on_hydroxylated Si₃N₄": {"r²SCAN+rVV10": ["12.3 to 16.0", "10.9 to 13.9", "9.9 to 12.4"], "rev-vdW-DF2": ["13.9 to 17.8", "12.2 to 15.3", "11.0 to 13.6"], "optB88-vdW": ["10.6 to 14.0", "9.5 to 12.3", "8.7 to 11.0"], "spread": [3.8, 3.0, 2.6]}, "at_250_C": "By r²SCAN+rVV10, on Ru(0001) the precursor binds by 4.2 eV and stays, and is assumed to be taken up at every collision, which is an upper limit, as any barrier on its way in is left out. On hydroxylated Si₃N₄ the precursor is taken up by reacting (Ru(chd)(CO)₃ → Ru(chd)(CO)₂* + CO), at about 10^-10 s⁻¹, or at about 10^-7 s⁻¹ if the product of another path (O–H* + Ru(chd)(CO)₃ → O–Ru(CO)₃(chd·H)*), which can fall back, is used up at once. Its calculated uptake is at least tenfold faster on Ru(0001) by all 3 methods."}}